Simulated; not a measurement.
{"formula": "Pd5Ag7", "space_group": "C2/m", "property": "plasma frequency and Fermi velocity", "method": {"name": "r²SCAN", "program": "The DFT code and BoltzTraP2 26.3.1", "known_error": "In our tests on 28 metals, its plasma frequencies missed the measured ones by 13% in the median and were mostly too high, most of all in the magnets Fe and FeSn, at 1.7 and 2.6 times the measured."}, "notes": ["BoltzTraP2 interpolated the bands from 2178 irreducible k-points. The sums over the Fermi surface are at 300 K, without spin–orbit coupling. The plasma frequency is Drude's, unscreened. All electrons are taken to have one mean free path λ, which isn't calculated. Correlations that make electrons heavier are left out."], "values": {"plasma_frequency_eV": 5.7, "rms_fermi_velocity_1e5_m_per_s": 8.34, "resistivity_times_mean_free_path_1e-16_ohm_m2": 12.9, "lowest_plasma_frequency_eV": 5.15, "highest_plasma_frequency_eV": 6.36, "resistivity_times_mean_free_path_along_best_axis_1e-16_ohm_m2": 9.7, "resistivity_times_mean_free_path_along_worst_axis_1e-16_ohm_m2": 16.8}, "structure": {"cell": {"a": 14.711, "b": 2.837, "c": 10.527, "beta": 117.81}, "sites": [["Pd", "2a", 0, 0, 0], ["Pd", "4i", 0.1679, 0, 0.502], ["Pd", "4i", 0.3069, 0, 0.2532], ["Ag", "2d", 0, 0.5, 0.5], ["Ag", "4i", 0.0287, 0, 0.751], ["Ag", "4i", 0.3323, 0, 0.9965], ["Ag", "4i", 0.36, 0, 0.7476]], "relaxed_in": "r²SCAN", "starting_structure": "a calculated one from the Alexandria database"}, "ground_state": {"method": "r²SCAN", "program": "dft", "energy_above_hull_meV_per_atom": 8, "magnetic_order": "none"}, "notes_on_the_results": {"notes": ["The plasma frequency is 6.36 eV along b, 5.53 at 4° from [10−1] and 5.15 at 22° from the normal to the ab plane, with a root mean square of 5.70. On their own k-mesh, these sums have 0.29 states per eV and atom at the Fermi level.", "The resistivity times λ is 9.70 × 10⁻¹⁶ Ω m² along b, 14.3 at 7° from [10−1] and 16.8 at 14° from [101], with a harmonic mean of 12.9."]}, "run_times": {"this_property": ["r²SCAN single point with band energies, 9 runs (12 atoms, 240 k-points): from 12 s (bands at 111 k-points) to 53 s (bands at 726 k-points) on 16 vCPUs, summing to 4.4 min.", "BoltzTraP2, band interpolation and Boltzmann transport, 4 runs (12 atoms, 11 bands): from 12 s (314 irreducible k-points) to 29 s (2,178 irreducible k-points) on 4 vCPUs (Intel Xeon), summing to 72 s.", "Together these used 75 vCPU-minutes."]}}